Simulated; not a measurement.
{"formula": "LaRhIrSb2", "space_group": "P4/nmm", "property": "Bader charges", "method": {"name": "r²SCAN, with Bader's analysis of the density", "program": "our DFT code", "known_error": "In our tests on over 100 crystals, our DFT code's and VASP's mean charges of an element differed by 0.01 e in the median, and by about 0.3 e at most, in perchlorates, where our DFT code's match a calculation with all the electrons."}, "notes": ["Sites are numbered by element in the order of the structure's list, and are given only where an element's atoms differ by 0.05 e or more.", "A Bader charge is not an oxidation state: in a salt it's usually smaller, and in an alloy it also counts how the atoms share the space.", "Our own script averages the atoms' charges, and gives any maximum of the density on a bond between two like atoms of a non-metal or metalloid to those atoms.", "Electrons between the atoms, as in an electride, count as an atom's unless the density has a maximum there.", "The values leave out spin–orbit coupling.", "The remaining notes are on the crystal's structure and ground state.", "The magnetic orders were compared without spin–orbit coupling, which is strong on Rh, and can change which is lowest."], "caution": "The crystal's structure or ground state is in some doubt; see the notes after the results.", "structure": {"origin_choice": 2, "cell": {"a": 4.592, "c": 10.402}, "sites": [["La", "2c", 0.25, 0.25, 0.2487], ["Rh", "2a", 0.75, 0.25, 0], ["Ir", "2c", 0.25, 0.25, 0.6201], ["Sb", "2b", 0.75, 0.25, 0.5], ["Sb", "2c", 0.25, 0.25, 0.8707]], "relaxed_in": "r²SCAN", "starting_structure": "a calculated one from the Open Quantum Materials Database"}, "values": {"mean_charges_e": {"La": 1.61, "Rh": -0.68, "Ir": -1.33, "Sb": 0.2}, "charges_of_unlike_sites_e": {"Sb1": 0.37, "Sb2": 0.03}, "mean_basin_volumes_Å3": {"La": 22.3, "Rh": 21.0, "Ir": 24.0, "Sb": 21.2}}, "ground_state": {"method": "r²SCAN", "program": "our DFT code", "energy_above_hull_meV_per_atom": 0, "magnetic_order": "antiferromagnetic", "kind_of_order_is_decided_in_this_method": false}, "notes_on_the_results": {"notes": ["The remaining notes are on the crystal's structure and ground state.", "The magnetic order is undecided, since the lowest states are too close to rank with confidence. DFT often gives a metal weak moments that the real one lacks, so this one's may not be real."]}, "run_times": {"this_property": ["Our DFT code, r²SCAN single point with Bader charges (20 atoms, 256 k-points, spin-polarised): 48 s on 16 vCPUs (AMD EPYC)."]}}